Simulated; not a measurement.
{"property": "capture of carriers at a defect's level", "host": "β-Si₃N₄", "formula": "Si3N4", "space_group": "P6_3/m", "defect": "Os on a site of Si", "symbol": "Os_Si", "level": "(-2/-3)", "series": ["Capture at the levels of Os_Si in β-Si₃N₄", "Capture at the (-2/-3) level of Os_Si in β-Si₃N₄, alone and with a neighbouring defect", "Capture at the (-2/-3) level of defects on a site of Si in β-Si₃N₄", "Capture at the (-2/-3) level of Os on a cation's site, in several hosts"], "method": "Every value is calculated by DFT, and not measured, in our plane-wave PAW DFT code. Each is under its method's name: the screened hybrid HSE06; DD-r²SCAN, which is r²SCAN with a share of 1/ε∞ = 0.248 of unscreened exact exchange; the middle-range hybrid HISS; or plain r²SCAN, whose gap is too narrow. The cell has 168 sites, on r²SCAN's lattice, with one mean-value k-point and smooth cutoffs centred on 480 eV (HSE06 and HISS) and 540 eV (DD-r²SCAN and r²SCAN). Each charge's start came from a search of many sites, shapes and spins in r²SCAN and HSE06. HSE06 relaxed those starts. To find two states that a downhill path joins, one charge's structure is then given the other charge and relaxed. Each method relaxed both states at those spins, and followed each along the line through the minima, with closed shells kept unpolarised. Lower electronic states were searched for at both minima's structures, and not at the other points. The points take a looser SCF tolerance than the default, which moved a test's energy by under 0.2 meV. Where the carrier leaves its orbital on the defect, the difference of the two curves is extended as a straight line. Levels have Kumagai and Oba's correction (Phys. Rev. B 89, 195205), and count from that method's own band edges. The ions beyond the cell are added, as a second vibration that a point charge displaces, to the relaxation energies, Huang–Rhys factors, light, barriers and cross-sections. Cross-sections follow Alkauskas, Yan and Van de Walle (Phys. Rev. B 90, 075202), on each method's anharmonic curves. All take HSE06's electron–phonon coupling with the bands within 26 meV of the edge, uncorrected for the cell's charge, and a point charge's Sommerfeld factor at HSE06's harmonic mean mass. That analysis is by our own code. There is no spin–orbit coupling, dispersion term, vibrational entropy or narrowing of the gap by vibrations.", "lab_check": {"result": "This kind missed most of the marks that were set before it was compared with measurements. Only its levels passed. The figures are HSE06's, mostly for Si, Ge and GaN, and no gate oxide or silicon nitride was checked.", "levels": "Passed in HSE06 and DD-r²SCAN, and missed in the other two. 55 of 57 were found, and missed by 0.13 eV on average (10% of the gap), and by up to 0.67. DD-r²SCAN's missed by 0.13, HISS's by 0.18 and r²SCAN's by 0.28. Differences within a host missed by 0.14 eV, which is 90% of their mean size, though those over 0.2 eV had the right sign in 93% of pairs. The only three in oxides (Ga₂O₃ and ZnO) were all about 0.4 eV too shallow (34 to 71% of their depth). HSE06's gaps of GaN and AlN are 8% too narrow, and the other hybrids' 5 to 16% too wide. Oxides' gaps may be further off.", "relaxation_energies": "Missed. 20 were too large by 0.17 eV on average (53% of the measured mean), as an offset and not a factor, and the other hybrids' were larger still. In GaN about 0.07 eV of that comes from how the measured ones are defined. Changes within a host were good to 28%, and those over 0.1 eV had the right sign in 96% of pairs. Ten phonon energies were 37% too low, largely as they leave out the ions beyond the cell.", "light": "Missed. All 16 energies were too low, by 0.45 eV on average (17%; DD-r²SCAN's missed by 12% and HISS's by 11%) and by up to 1.3 in ZnO, though changes over 0.2 eV within a host all had the right sign. Ten widths in GaN were within 11% on average, but their order was unreliable.", "cross_sections": "Missed badly. 30 of 44 got a value. The 16 that release under three times their relaxation energy were off by a median factor of 10, and by up to 10⁵. The other 14 were off by a median factor of about 6,000, and by up to 10¹⁰ or more, nearly all too low, as were all 7 at attractive centres.", "barriers": "Missed. The cross-sections' own had a value for only 11, which missed by 0.02 eV on average, or as much as their size. Of the 16 classical barriers on the curves, 8 were under 0.1 eV, and the rest were 0.12 to 2.3 eV. So a high barrier or a small cross-section here doesn't show that the real capture is slow."}, "known_error": "A random sample, of 69 levels of 25 defects, was repeated in HSE06 in a cell about twice as large, at one k-point. In gaps over 2 eV the levels moved by 0.3% of the gap on average, the relaxation energies by 1.5% of their mean and the barriers by 5% of theirs. In narrower gaps those were 1.3%, 7% and 27%, the last mostly in a few cases. Cross-sections typically moved under twofold, but at worst by over 10⁵ (in Ge). By the later, fuller set of those repeats, about one in nine distances between the minima, and one in seven Huang–Rhys factors, moved by 10% or more. Searching 26 crossings in all coordinates changed their barriers by about 20% of their mean, and lowered 5 by over 0.1 eV. In a small cell, VASP's HSE06 repeated 172 sums of the two relaxation energies to 0.3% of their mean in the wider gaps, and to 0.5% in the narrower. In one more it ended in another electronic state, and was 55% higher. A barrier that rests on an extended curve is rough. Searching 47 defects again, with three times the random moves, found a state that was over 0.1 eV lower at 5 of their 154 stable charges (3%), all in oxides.", "definitions": "Q is the mass-weighted distance along the straight line from the higher charge's minimum (x = 0) to the lower's (x = 1). A charge's relaxation energy is its energy at the other's structure above its own minimum. Its phonon energy is from the cell's curvature along Q about that minimum, and its Huang–Rhys factor counts the phonons in its relaxation. A barrier on the curves is the least classical energy at which the two states meet, with the carrier at its band's edge. Tunnelling or a crossing off the line can make a real activation energy far lower, and a repulsive centre's field adds to it. Marcus's is (released − λ)²/4λ, for the mean relaxation energy λ, where the two are within twofold. A capture is inverted if it releases more than the final charge's relaxation energy. Light's energies are vertical ones, between the level and that band's edge. They're given where they lie in the gap and both charges keep the carrier on the defect, and don't show that it glows. A width is at half height, for a Gaussian. It takes one vibration along the line for all those in the cell, and so is narrower than they would give wherever soft and stiff ones both take part. A cross-section is for direct capture by many phonons alone, into one final structure, and is the coefficient over √(3kT/m), with the density-of-states mass. It leaves out capture through excited or hydrogen-like states, other vibrations, Auger capture and light, so a real one can be far larger. The carrier is taken to be in its band, though many oxides trap holes by themselves. A host's atom between the sites, with an empty site beside it, has sometimes just swung aside by about 1 Å, with its bonds whole. A small v is a vacancy.", "notes_with_values_in_HSE06_unless_they_name_another_method": ["Some of these results are doubtful; see the notes after them."], "band_gap_eV": {"HSE06": 5.77, "DD-r²SCAN": 6.95, "HISS": 6.62, "r²SCAN": 4.99}, "level_above_valence_band_eV": {"HSE06": 4.1, "DD-r²SCAN": 4.63, "HISS": 4.67, "r²SCAN": 3.48}, "distance_between_the_minima_u½Å": {"HSE06": 2.6, "DD-r²SCAN": 2.52, "HISS": 2.61, "r²SCAN": 2.56}, "longest_move_of_an_atom_Å": {"HSE06": 0.36, "DD-r²SCAN": 0.36, "HISS": 0.36, "r²SCAN": 0.38}, "part_of_each_relaxation_energy_from_ions_beyond_the_cell_eV": 0.21, "states": [{"charge": -2, "net_spin_μB": 0, "structure_in_HSE06": "One N lies between the sites, with 1 Os at 1.62 Å, 5 Si at 2.68 to 3.15 Å and 6 N at 2.71 to 2.80 Å. One Os lies 0.82 Å from a 4-fold site of Si, with 4 N at 1.62 to 2.27 Å and 2 Si at 2.39 Å. A 3-fold site of N is empty, 1.89 Å from the N and 1.03 Å from the Os. Those two atoms are 1.62 Å apart. Only an atom's twelve nearest neighbours are counted, and others may be as near as the last.", "relaxation_energy_eV": {"HSE06": 1.23, "DD-r²SCAN": 1.3, "HISS": 1.35, "r²SCAN": 1.17}, "phonon_energy_meV": {"HSE06": 40, "DD-r²SCAN": 42, "HISS": 42, "r²SCAN": 40}, "Huang_Rhys_factor": {"HSE06": 27.0, "DD-r²SCAN": 27.0, "HISS": 29.0, "r²SCAN": 25.0}}, {"charge": -3, "net_spin_μB": 1, "structure_in_HSE06": "One N lies between the sites, with 1 Os at 1.73 Å, 3 Si at 2.07 to 2.59 Å and 3 N at 2.46 to 2.64 Å. One Os lies about midway between a 4-fold site of Si and a 3-fold site of N, both empty, with 4 N at 1.73 to 2.33 Å and 2 Si at 2.32 to 2.34 Å. Those two atoms are 1.73 Å apart.", "relaxation_energy_eV": {"HSE06": 0.92, "DD-r²SCAN": 0.93, "HISS": 0.97, "r²SCAN": 0.85}, "phonon_energy_meV": {"HSE06": 35, "DD-r²SCAN": 35, "HISS": 37, "r²SCAN": 33}, "Huang_Rhys_factor": {"HSE06": 22.0, "DD-r²SCAN": 22.0, "HISS": 22.0, "r²SCAN": 21.0}}], "electron_capture": {"reaction": "Os_Si(-2) + e⁻ → Os_Si(-3)", "centre": "repulsive", "energy_released_eV": {"HSE06": 1.67, "DD-r²SCAN": 2.32, "HISS": 1.96, "r²SCAN": 1.51}, "barrier_rests_on_an_extended_curve_in": "DD-r²SCAN and HISS", "Marcus's_barrier_eV": {"HSE06": 0.08, "DD-r²SCAN": 0.32, "HISS": 0.14, "r²SCAN": 0.06}, "emitted_light_eV": {"HSE06": 0.75, "DD-r²SCAN": 1.39, "HISS": 0.98, "r²SCAN": 0.66}, "its_width_at_0_K_eV": {"HSE06": 0.49, "DD-r²SCAN": 0.5, "HISS": 0.5, "r²SCAN": 0.48}, "absorbed_light_that_frees_the_carrier_eV": {"HSE06": 2.89, "DD-r²SCAN": 3.63, "HISS": 3.31, "r²SCAN": 2.68}, "doubts_on_the_cross_section": "With the coupling at Os_Si(-2) instead, HSE06 gives under 1e-24 cm². A point charge overstates the repulsion of so heavy or weakly screened a carrier.", "direct_multiphonon_cross_section_at_300_K_cm²": {"HSE06": 6.7e-22, "DD-r²SCAN": "under 1e-24", "HISS": 6.5e-23, "r²SCAN": 1.3e-21}, "in_HSE06": {"coupling_eV_per_u½Å": 0.017, "coupling_taken_at": "Os_Si(-3)", "Sommerfeld_factor_at_300_K": 1.1e-05, "coefficient_at_300_K_cm³_per_s": 9.2e-15, "cross_section_cm²": {"150 K": 1.5e-23, "450 K": 5.1e-21}, "its_activation_energy_near_300_K_eV": 0.13}}, "hole_capture": {"reaction": "Os_Si(-3) + h⁺ → Os_Si(-2)", "centre": "attractive", "energy_released_eV": {"HSE06": 4.1, "DD-r²SCAN": 4.63, "HISS": 4.67, "r²SCAN": 3.48}, "barrier_on_the_curves_eV": {"HSE06": "over 2.5", "DD-r²SCAN": "over 2.5", "HISS": "over 2.5", "r²SCAN": "not found, as too few points count"}, "Marcus's_barrier_eV": {"HSE06": 2.14, "DD-r²SCAN": "over 2.5", "HISS": "over 2.5", "r²SCAN": 1.52}, "emitted_light_eV": {"HSE06": 2.87, "DD-r²SCAN": 3.33, "HISS": 3.31, "r²SCAN": 2.31}, "its_width_at_0_K_eV": {"HSE06": 0.55, "DD-r²SCAN": 0.59, "HISS": 0.58, "r²SCAN": 0.54}, "absorbed_light_that_frees_the_carrier_eV": {"HSE06": 5.02, "DD-r²SCAN": 5.56, "HISS": 5.64, "r²SCAN": 4.33}, "doubts_on_the_cross_section": "In HSE06 the capture releases over three times its relaxation energy, where one vibration gives far too little, and other routes usually take over. An attractive centre often captures much faster through its hydrogen-like states.", "direct_multiphonon_cross_section_at_300_K_cm²": {"HSE06": "under 1e-24", "DD-r²SCAN": "under 1e-24", "HISS": "under 1e-24"}, "in_HSE06": {"coupling_eV_per_u½Å": 0.0037, "coupling_taken_at": "Os_Si(-2)", "Sommerfeld_factor_at_300_K": 62.0}}, "agreement_between_methods": {"the_level_lies": {"in the gap's upper half": "HSE06, DD-r²SCAN, HISS and r²SCAN"}, "the_lower_barrier_on_the_curves_is": {"the electron's": "HSE06, DD-r²SCAN and HISS"}, "the_electron's_capture_is": {"inverted": "HSE06, DD-r²SCAN, HISS and r²SCAN"}, "the_hole's_capture_is": {"inverted": "HSE06, DD-r²SCAN, HISS and r²SCAN"}, "range_of_λ_among_the_hybrids_as_percent_of_its_mean": 8}, "atoms_in_HSE06": {"orbital_that_takes_the_carrier": "By Löwdin's projections at x = 0.5 and one k-point, which can make like atoms differ, it has 42% on Os1 (mostly d) and 40% on N1 (mostly p), and 1% on the half of the atoms that is furthest from the defect.", "bonds_and_near_distances_that_change_most_Å_from_-2_to_-3": ["Si3–N1 2.679 → 2.071", "Si3–N5 1.742 → 1.892", "N1–Os1 1.625 → 1.727", "Si2–Os1 2.394 → 2.318", "Si1–Os1 2.395 → 2.341", "N4–Os1 2.275 → 2.325"], "columns": "atom | place at x = 0, in Å from the defect's middle | move to x = 1, in Å | moments at x = 0 and 1, in μB | Bader charges likewise", "nearest_atoms": ["N1 | 0.41 1.04 0.00 | -0.33 0.14 -0.09 | 0.00 0.36 | -0.64 -1.00", "Os1 | 0.31 -0.58 0.00 | -0.07 0.04 0.01 | 0.00 0.47 | 0.73 0.38", "Si1 | -1.47 -0.09 -1.53 | -0.01 -0.02 0.00 | 0.00 0.01 | 2.51 2.51", "Si2 | -1.47 -0.09 1.53 | 0.01 -0.01 0.01 | 0.00 0.01 | 2.51 2.57", "N2 | 1.80 -0.74 -1.60 | -0.03 0.05 0.01 | 0.00 0.01 | -2.19 -2.22", "N3 | 1.80 -0.74 1.60 | -0.04 0.05 -0.01 | 0.00 0.00 | -2.19 -2.21", "N4 | 0.57 -2.84 0.00 | 0.02 0.00 0.00 | 0.00 0.01 | -2.23 -2.24", "Si3 | -1.76 2.61 0.00 | 0.21 -0.16 -0.01 | 0.00 0.04 | 3.17 3.16", "N5 | -3.14 3.67 -0.01 | 0.09 -0.07 0.00 | 0.00 0.00 | -2.39 -2.36"]}, "curves_in_HSE06": {"columns": "x | Q in u½Å | the cell's energy in eV above its own minimum, of Os_Si(-2) | of Os_Si(-3). Brackets mark a point that the curve leaves out, as one charge's electrons are changing their state there or before it, and a dash one that wasn't obtained.", "points": ["-1.31 | -3.41 | 2.613 | –", "-0.98 | -2.54 | 1.410 | –", "-0.66 | -1.70 | 0.612 | (2.093)", "-0.34 | -0.88 | 0.159 | 1.316", "0.00 | 0.00 | 0.000 | 0.709", "0.25 | 0.65 | 0.078 | 0.400", "0.50 | 1.30 | 0.293 | 0.185", "0.75 | 1.95 | 0.615 | 0.051", "1.00 | 2.60 | 1.021 | 0.000", "1.43 | 3.70 | 1.998 | 0.271", "1.60 | 4.15 | 2.629 | 0.657", "1.80 | 4.66 | 3.703 | 1.480", "1.96 | 5.09 | 5.111 | 2.691"]}, "host_crystal": {"primitive_cell_Å": ["0.0000 0.0000 -2.9061", "3.8027 -6.5865 0.0000", "-7.6055 0.0000 0.0000"], "supercell_matrix": [[0, 2, 1], [0, 1, -1], [-4, -1, 0]], "nearest_image_Å": 13.2, "means_over_directions_in_r²SCAN": {"optical_permittivity": 4.02, "static_permittivity": 7.75, "mean_longitudinal_optical_phonon_meV": 130}, "masses_of_one_band_and_valley_in_HSE06": {"electron": {"density_of_states": 0.71, "harmonic_mean": 0.47}, "hole": {"density_of_states": 1.0, "harmonic_mean": 0.96}}}, "notes_on_the_results": {"notes_with_values_in_HSE06_unless_they_name_another_method": ["Os_Si(-2) is never the lowest charge (a negative U), by at least 0.12 eV: -1 and -3 are equal at 4.22 eV from the valence band's edge.", "In the search for starts Os_Si(-2) had another spin within 0.1 eV, so its spin is undecided."]}, "run_times": ["HSE06 relaxation and search for lower electronic states in our DFT code, 3 runs (168 atoms): 32 to 33 s each on one H200.", "HSE06 in our DFT code: both charges' relaxations, the points of both curves, and the searches for lower electronic states (168 atoms): 171 s on one H200.", "HSE06 relaxation of the perfect supercell, and band edges in the primitive cell, in our DFT code (168 atoms): 27 s on one H200.", "HSE06 electron–phonon couplings with the band edges in our DFT code (168 atoms): 102 s on one H200.", "DD-r²SCAN in our DFT code: both charges' relaxations, the points of both curves, and the searches for lower electronic states (168 atoms): 222 s on one H200.", "DD-r²SCAN relaxation of the perfect supercell, and band edges in the primitive cell, in our DFT code (168 atoms): 16 s on one H200.", "HISS in our DFT code: both charges' relaxations, the points of both curves, and the searches for lower electronic states (168 atoms): 359 s on one H200.", "HISS relaxation of the perfect supercell, and band edges in the primitive cell, in our DFT code (168 atoms): 37 s on one H200.", "r²SCAN in our DFT code: both charges' relaxations, the points of both curves, and the searches for lower electronic states (168 atoms): 1,099 s on 32 vCPUs (Intel Xeon).", "r²SCAN relaxation of the perfect supercell, and band edges in the primitive cell, in our DFT code (168 atoms): 9 s on 32 vCPUs (AMD EPYC)."]}